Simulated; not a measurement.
{"formula": "Gd2TiO5", "space_group": "Pnma", "property": "electric field gradients and quadrupole couplings", "method": {"name": "r²SCAN", "program": "dft", "known_error": "In our tests on 74 crystals, none a known magnet or with a U, 83 quadrupole couplings lay typically 10% from the measured ones, but small ones can be far off, and in four salts with nearly degenerate d orbitals Fe's Mössbauer splittings were mostly 1.6 to 3 times too large."}, "notes": ["The gradients are for atoms at rest. Vzz is the tensor's principal value of largest size. A coupling is the size of eQVzz/h, for the isotope's tabulated quadrupole moment Q (Stone, IAEA, INDC(NDS)-0833, 2021). A site's number counts its element's sites in the structure's order.", "Spin–orbit coupling is left out, which can move the gradients at and beside Gd. In our tests it moved some heavy elements' by next to nothing, and Bi's in Bi₂Se₃ by over half.", "The gradient at Gd1 and Gd2 is less sure than the known error says: in our tests on three metals, Gd's was 0.4 to 1.6 times the measured one.", "The gradients are those of the magnetic state, whose order, uneven filling of the orbitals or slight distortion can give a site a gradient or an asymmetry that the structure's symmetry forbids. Where it makes a site's atoms differ, the largest is given. An NQR line leaves out the hyperfine field of that order, which would split it.", "The remaining notes are on the crystal's structure and ground state.", "In a wide-gap oxide of Ti, V, Nb, Ta, Mo or W, the gap in r²SCAN is typically 0 to 15% below the measured edge of absorption, by our tests.", "r²SCAN can choose the wrong magnetic order, or give one to a crystal that really has none."], "caution": "Some of these results are doubtful; see the notes after them.", "values": {"sites": {"Gd1": {"Vzz_1e21_V_per_m2": 11.1, "asymmetry": 0.09, "isotope": "155Gd", "quadrupole_coupling_size_MHz": 341, "highest_NQR_line_MHz": 171}, "Gd2": {"Vzz_1e21_V_per_m2": 11.9, "asymmetry": 0.11, "isotope": "155Gd", "quadrupole_coupling_size_MHz": 367, "highest_NQR_line_MHz": 184}, "Ti": {"Vzz_1e21_V_per_m2": -4.63, "asymmetry": 0.01, "Vzz_axis": "towards a neighbouring O", "isotope": "49Ti", "quadrupole_coupling_size_MHz": 27.7, "highest_NQR_line_MHz": 5.93}, "O1": {"Vzz_1e21_V_per_m2": -1.02, "asymmetry": 0.76, "isotope": "17O", "quadrupole_coupling_size_MHz": 0.633, "highest_NQR_line_MHz": 0.174}, "O2": {"Vzz_1e21_V_per_m2": -1.96, "asymmetry": 0.77, "isotope": "17O", "quadrupole_coupling_size_MHz": 1.21, "highest_NQR_line_MHz": 0.333}, "O3": {"Vzz_1e21_V_per_m2": -2.03, "asymmetry": 0.86, "isotope": "17O", "quadrupole_coupling_size_MHz": 1.26, "highest_NQR_line_MHz": 0.34}, "O4": {"Vzz_1e21_V_per_m2": -3.53, "asymmetry": 0.74, "isotope": "17O", "quadrupole_coupling_size_MHz": 2.18, "highest_NQR_line_MHz": 0.603}, "O5": {"Vzz_1e21_V_per_m2": 1.36, "asymmetry": 0.63, "isotope": "17O", "quadrupole_coupling_size_MHz": 0.843, "highest_NQR_line_MHz": 0.237}}}, "structure": {"cell": {"a": 10.485, "b": 3.744, "c": 11.337}, "sites": [["Gd", "4c", 0.1118, 0.25, 0.2222], ["Gd", "4c", 0.1368, 0.25, 0.5562], ["Ti", "4c", 0.1769, 0.25, 0.8792], ["O", "4c", 0.0121, 0.25, 0.8448], ["O", "4c", 0.224, 0.25, 0.0405], ["O", "4c", 0.26, 0.25, 0.73], ["O", "4c", 0.2653, 0.25, 0.3819], ["O", "4c", 0.4932, 0.25, 0.1046]], "relaxed_in": "r²SCAN", "starting_structure": "a calculated one from the Materials Project"}, "ground_state": {"method": "r²SCAN", "program": "dft", "energy_above_hull_meV_per_atom": 0, "magnetic_order": "antiferromagnetic", "kind_of_order_is_decided_in_this_method": false}, "notes_on_the_results": {"notes": ["Where the asymmetry is near 1, Vzz's sign and axis say little.", "The remaining notes are on the crystal's structure and ground state.", "Learned potentials relaxed some other structures of this formula and put them higher, and DFT didn't calculate them, so one may still be lower.", "The magnetic order is undecided, since the lowest states are too close to rank with confidence.", "The gap depends on the order: in r²SCAN and on the same k-points, another state, with a net moment of 3.5 μB per formula unit, has a gap that is 0.05 eV narrower."]}, "run_times": {"this_property": ["r²SCAN single point with electric field gradients (32 atoms, 90 k-points, spin-polarised): 84 s on 16 vCPUs (AMD EPYC)."]}}